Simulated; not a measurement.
{"formula": "Ba3SrB24", "space_group": "P4/mmm", "property": "electric field gradients and quadrupole couplings", "method": {"name": "r²SCAN", "program": "dft", "known_error": "In our tests on 74 crystals, 83 quadrupole couplings of various elements lay typically 10% from the measured ones, and within 25% four times in five, though small ones can be far off."}, "notes": ["The gradients are for atoms at rest. Vzz is the tensor's principal value of largest size. A coupling is the size of eQVzz/h, for the isotope's tabulated quadrupole moment Q (Stone, IAEA, INDC(NDS)-0833, 2021). A site's number counts its element's sites in the structure's order."], "caution": "Some of these results are doubtful; see the notes after them.", "values": {"sites": {"Ba1": {"Vzz_1e21_V_per_m2": -0.13, "asymmetry": 0.0, "isotope": "137Ba", "quadrupole_coupling_size_MHz": 0.735, "highest_NQR_line_MHz": 0.367}, "Ba2": {"Vzz_1e21_V_per_m2": -0.02}, "Sr": {"Vzz_1e21_V_per_m2": -0.03}, "B1": {"Vzz_1e21_V_per_m2": -0.88, "asymmetry": 0.0, "Vzz_axis": "along c (towards a neighbouring B)", "isotope": "11B", "quadrupole_coupling_size_MHz": 0.868, "highest_NQR_line_MHz": 0.434}, "B2": {"Vzz_1e21_V_per_m2": -0.89, "asymmetry": 0.0, "Vzz_axis": "along c (towards a neighbouring B)", "isotope": "11B", "quadrupole_coupling_size_MHz": 0.875, "highest_NQR_line_MHz": 0.438}, "B3": {"Vzz_1e21_V_per_m2": -0.89, "asymmetry": 0.0, "Vzz_axis": "along c (towards a neighbouring B)", "isotope": "11B", "quadrupole_coupling_size_MHz": 0.871, "highest_NQR_line_MHz": 0.436}, "B4": {"Vzz_1e21_V_per_m2": -1.16, "asymmetry": 0.0, "Vzz_axis": "along c (towards a neighbouring B)", "isotope": "11B", "quadrupole_coupling_size_MHz": 1.14, "highest_NQR_line_MHz": 0.569}, "B5": {"Vzz_1e21_V_per_m2": -0.94, "asymmetry": 0.03, "Vzz_axis": "at right angles to c (towards a neighbouring B)", "isotope": "11B", "quadrupole_coupling_size_MHz": 0.926, "highest_NQR_line_MHz": 0.463}, "B6": {"Vzz_1e21_V_per_m2": -0.98, "asymmetry": 0.04, "Vzz_axis": "at right angles to c (towards a neighbouring B)", "isotope": "11B", "quadrupole_coupling_size_MHz": 0.959, "highest_NQR_line_MHz": 0.479}}}, "structure": {"cell": {"a": 4.248, "c": 16.994}, "sites": [["Ba", "1a", 0, 0, 0], ["Ba", "2g", 0, 0, 0.2513], ["Sr", "1b", 0, 0, 0.5], ["B", "2h", 0.5, 0.5, 0.0517], ["B", "2h", 0.5, 0.5, 0.1995], ["B", "2h", 0.5, 0.5, 0.303], ["B", "2h", 0.5, 0.5, 0.45], ["B", "8t", 0.2053, 0.5, 0.1256], ["B", "8t", 0.2048, 0.5, 0.3771]], "relaxed_in": "r²SCAN", "starting_structure": "a guess, made by putting other elements into another crystal's structure, and relaxing or resizing it with learned potentials"}, "ground_state": {"method": "r²SCAN", "program": "dft", "energy_above_hull_meV_per_atom": 2, "magnetic_order": "none"}, "notes_on_the_results": {"notes": ["By Löwdin's projections, B4's p orbital along the axis of Vzz holds 0.92 electrons, and the two across it 0.77 each on average; B5's p orbital along the axis of Vzz holds 0.90 electrons, and the two across it 0.77 each on average; B6's p orbital along the axis of Vzz holds 0.91 electrons, and the two across it 0.77 each on average. These counts move charge from anions to cations, so they compare only between sites with like neighbours, and to about 0.03 electron. In our tests an imbalance of under 0.2 electron followed the gradient poorly.", "At Ba1, Ba2 and Sr, a coarser mesh of k-points may change the gradient by up to a quarter, or by 0.04 × 10²¹ V/m² where it is small.", "At Ba2 the asymmetry comes out as 0.00, and 137Ba's coupling and highest NQR line as 0.122 and 0.061 MHz. Only Vzz is given as a value, and it shows only that the gradient is near zero, since in a metal so small a one may be mostly the k-mesh's noise.", "At Sr the asymmetry comes out as 0.00, and 87Sr's coupling and highest NQR line as 0.237 and 0.04 MHz. Only Vzz is given as a value, and it shows only that the gradient is near zero, since in a metal so small a one may be mostly the k-mesh's noise.", "The remaining notes are on the crystal's structure and ground state.", "The ground state's bands, in r²SCAN, touch or overlap only slightly, and that functional can close a real gap."]}, "run_times": {"this_property": ["r²SCAN single point with electric field gradients, 2 runs (28 atoms): 6 s (196 k-points) and 7 s (324 k-points) on 16 vCPUs (AMD EPYC).", "r²SCAN single point (28 atoms, 256 k-points): 9 s on 16 vCPUs (AMD EPYC).", "Together these used 5.9 vCPU-minutes."]}}